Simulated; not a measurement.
{"formula": "Mn2Pd9Zn", "space_group": "P4/mmm", "property": "relaxed structure and formation energy", "method": {"name": "r²SCAN", "program": "dft", "known_error": "On magnetic metals in our tests, it missed measured formation enthalpies by 0.08 eV per atom and volumes by 2% on average. Its competing phases and elements may have used any of our builds. Put on one zero, their energies agreed within 0.13 meV per atom in nine of ten, but about one magnetic run in fifty ended in another state."}, "notes": ["A learned potential took the relaxation's first steps, and DFT finished it. No distortion of lower symmetry was looked for, except any that an order of spins or orbitals brings, so the crystal may be unstable against one.", "The hull is built from a list of measured and predicted phases of these elements, in the same method. Most of those were relaxed by a learned potential and then loosely by DFT, which in a few left the potential's cell as it was.", "In our tests the cohesive energies of 22 transition metals missed by 0.4 eV per atom on average, and a compound carries its elements' errors in proportion.", "The states at the Fermi level are averaged over about 0.1 eV.", "A label such as Pd1 counts that element's sites, in the structure's order.", "The formation energy is relative to antiferromagnetic δ-Mn (lower in r²SCAN than its usual form), fcc Pd (ferromagnetic in r²SCAN, unlike the real metal; the moments lower that metal by about 10 meV per Pd atom) and hcp Zn.", "Our list of phases has no other structure of this formula, so none was compared.", "r²SCAN can give a metal moments that are too large, or that the real one lacks, and can choose the wrong order."], "values": {"formation_energy_eV_per_atom": -0.349, "energy_above_hull_meV_per_atom": 19, "cohesive_energy_eV_per_atom": 4.08, "band_gap_eV": 0.0, "states_at_fermi_level_per_eV_per_atom": 0.89, "unenhanced_sommerfeld_coefficient_mJ_per_K2_per_mol_of_atoms": 2.1, "density_g_per_cm3": 10.64, "volume_Å3_per_atom": 14.74, "magnetic_order": "antiferromagnetic", "kind_of_order_is_decided_in_this_method": true, "net_moment_μB_per_formula_unit": 0.0, "dimensions_of_bonding": 3, "is_polar": false, "nearest_neighbours_Å": {"Pd–Pd": 2.74, "Pd–Zn": 2.74, "Mn–Pd": 2.75}, "neighbours": {"Mn": "12 Pd (8 at 2.75 and 4 at 2.77 Å) [cuboctahedron]", "Pd1": "8 Pd at 2.74 Å and 4 Zn at 2.75 Å [cuboctahedron]", "Pd2": "8 Pd at 2.75 Å and 4 Mn at 2.77 Å [cuboctahedron]", "Pd3": "4 Mn at 2.75 Å and 8 Pd (4 at 2.75 and 4 at 2.76 Å) [cuboctahedron]", "Pd4": "8 Pd (2 at 2.74, 4 at 2.75 and 2 at 2.76 Å), 2 Zn at 2.74 Å and 2 Mn at 2.75 Å [cuboctahedron]", "Zn": "12 Pd (8 at 2.74 and 4 at 2.75 Å) [cuboctahedron]"}, "shortest_distances_of_other_pairs_Å": {"Mn–Zn": 3.87, "Mn–Mn": 3.89, "Zn–Zn": 3.89}, "lowest_mixture_of_other_formulas": [{"formula": "Mn3Pd11", "space_group": "Cmmm", "share_of_atoms": 0.583, "formation_energy_eV_per_atom": -0.321, "structure_is_from": "our own calculations"}, {"formula": "Pd2Zn", "space_group": "Pnma", "share_of_atoms": 0.25, "formation_energy_eV_per_atom": -0.48, "structure_is_from": "the Materials Project"}, {"formula": "MnPd3", "space_group": "I4/mmm", "share_of_atoms": 0.167, "formation_energy_eV_per_atom": -0.364, "structure_is_from": "the Materials Project"}], "energy_above_that_mixture_meV_per_atom": 19}, "structure": {"cell": {"a": 3.89, "c": 11.69}, "sites": [["Mn", "2g", 0, 0, 0.3313], ["Pd", "1c", 0.5, 0.5, 0], ["Pd", "2e", 0, 0.5, 0.5], ["Pd", "2h", 0.5, 0.5, 0.3332], ["Pd", "4i", 0, 0.5, 0.1652], ["Zn", "1a", 0, 0, 0]], "relaxed_in": "r²SCAN", "before_relaxation": {"source": "a calculated one from the Alexandria database", "space_group": "P4/mmm", "cell": {"a": 3.92, "c": 11.747}, "sites": [["Mn", "2g", 0, 0, 0.3316], ["Pd", "1c", 0.5, 0.5, 0], ["Pd", "2e", 0, 0.5, 0.5], ["Pd", "2h", 0.5, 0.5, 0.3338], ["Pd", "4i", 0, 0.5, 0.1667], ["Zn", "1a", 0, 0, 0]]}}, "notes_on_the_results": {"notes": ["The relaxed crystal is itself among the listed phases, one from Alexandria."]}, "run_times": {"relaxation_and_ground_state": ["The learned potential PET-OMat, first guess at the structure, which DFT may not use (12 atoms): 7 s on 4 vCPUs (Intel Xeon).", "r²SCAN single point, 3 runs (12 atoms, spin-polarised): from 15 s (50 k-points) to 29 s (256 k-points, light settings) on 4 vCPUs (AMD EPYC), summing to 66 s.", "r²SCAN single point, 13 runs (spin-polarised): from 16 s (24 atoms, 128 k-points, light settings) to 44 s (24 atoms, 324 k-points) on 16 vCPUs (AMD EPYC), summing to 4.8 min.", "r²SCAN relaxation (12 atoms, 200 k-points, spin-polarised, 6 steps): 15 s on 16 vCPUs (AMD EPYC).", "r²SCAN single point with band energies (24 atoms, 324 k-points, bands at 77 k-points, spin-polarised): 77 s on 16 vCPUs (AMD EPYC).", "Together these used 1.8 vCPU-hours."]}}